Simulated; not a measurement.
{"molecule": "V(SH)4", "what": "How tetrakis(sulfanyl)vanadium ionises, takes up an electron and breaks into ions, in the gas", "formula": "H4S4V", "ligands": {"SH": "sulfanyl"}, "about": "Each species is calculated as one molecule in vacuum, in its lowest form found. Molecules are chosen to fill series, and some have never been made.", "series": ["The ions of M(SH)4, in the gas", "The ions of VX4, in the gas", "The ions of VCl₄₋ₙ(SH)ₙ, in the gas", "The ions of V(SH)ₙ, in the gas", "Ions by the loss of SH from M(SH)4, in the gas", "Ions by the loss of X from VX4, in the gas", "Ions by the loss of SH from V(SH)ₙ, in the gas"], "method": {"program": "PySCF 2.15.1, with density fitting. Our own code converges most of its orbitals, by direct minimisation, moves the atoms, and does some of its sums in a faster order.", "structures": "Relaxed in ωB97X-D3(BJ) and def2-TZVP (def2-SVP on C and H past 12 atoms), with core potentials beyond Kr, and with diffuse s and p functions for an anion. Differences of its forces gave the harmonic vibrations. Hirshfeld's charges and spins rest on spherical, spin-restricted Hartree–Fock atoms in their ground configurations, with fractional fillings.", "search": "A neutral's shapes, conformers and spins were searched with the learned potential OrbMol-v2, and then with DFT. Each ion was relaxed in its likely spins, first in def2-SVP, from the neutral's structure, from forms that the potential proposed and, with up to 8 atoms, from stretched and bent ones. It's the lowest form that any start reached, even if its bonds changed. Other isomers weren't searched for, and may lie lower.", "energies": "Differences of single points on those structures, with all electrons and scalar relativity (X2C), in x2c-TZVPPall with diffuse s, p and d functions (on H, x2c-TZVPall with a diffuse s). Each electronic state is the lowest found in ωB97X-D3(BJ), and the other methods start from it. Open shells are unrestricted, and so is a singlet where that was found to lower it. The main method is ωB97M-V, whose VV10 term is added after convergence, and B2GP-PLYP is a double hybrid. Each species has the spin that is lowest in ωB97M-V, unless all three other functionals put another lower. PBE0, and r²SCAN more so, tend to spread a hole or an extra electron too widely, which makes such ions too stable. An anion counts only if it holds its electron, in ωB97M-V and at its own structure, since the energy of one that doesn't depends on the basis.", "CCSD(T)": "On BHandHLYP's determinant of the same state, in x2c-QZVPPall with diffuse s to f functions (on H, x2c-TZVPPall with diffuse s and p). The empty orbitals are cut to the natural ones with fillings over about 10⁻⁴, and MP2 adds the rest. The valence is correlated, with the outer core of groups 1 to 12 and the filled d shell of groups 13 and 14. It isn't extrapolated to a complete basis.", "shared_terms": "Every method's value includes the same spin–orbit shift, from two-component X2C with Boettger's screening, in a split-valence basis, with 30% exact and 70% non-collinear Slater exchange, whose spin part is scaled where a transition metal's spin would otherwise change. In tests that scaling itself lowered a state by up to 0.14 eV (2% of an ionisation energy), and which states had it isn't recorded. The shift can also miss much of a degenerate level's lowering, which matters most in small radicals of heavy metals. Adiabatic values and thresholds are for 0 K, with the same unscaled zero-point energies. Vertical ones have none. An affinity is positive where the anion lies below the neutral.", "neutrals_whose_search_was_refined_in_PBE0-D3(BJ)_in_dft": ["V(SH)4", "V(SH)3", "SH"]}, "checks_against_measurements": ["On 24 measured vertical ionisation energies of transition metals' compounds (d⁰ and d¹⁰ halides and oxides, metallocenes and two carbonyls), ωB97M-V is off by a mean of 0.22 eV (2.3%), which passes the limit of 5% that was set beforehand, as do its trends. It had no case like this one, so this counts as unchecked.", "On 23 measured adiabatic ionisation energies of transition metals' compounds (small oxides, carbonyls, Cp compounds and three monofluorides), ωB97M-V is off by a mean of 0.22 eV (2.9%), which passes the limit of 5% that was set beforehand, as do its trends. It had no case like this one, so this counts as unchecked.", "On 36 measured adiabatic electron affinities of transition metals' compounds (mostly oxides and carbonyls, with only two halides), ωB97M-V is off by a mean of 0.20 eV (9.8%), which passes the limit of 12% that was set beforehand, as do its trends. It had no case like this one, so this counts as unchecked.", "On 14 measured vertical detachment energies (two thirds of them of metal halides' closed-shell anions), ωB97M-V is off by a mean of 0.13 eV (2.7%), but that is too few to judge. It gave no value for 1 more. Its mean signed error is -2.0%, and its largest is 0.22 eV. Its differences between related molecules are 17% off, and 5 of the 5 that are clearly not zero have the right sign. The other methods' mean errors are PBE0-D3(BJ) 11.1% on 14, r²SCAN-D4 15.0% on 14, B2GP-PLYP-D3(BJ) 5.4% on 14, CCSD(T) 1.2% on 14.", "On 16 measured thresholds of dissociative ionisation (of halomethanes, three hydrides and three carbonyls), ωB97M-V is off by a mean of 0.25 eV (2.1%), which passes the limit of 3% that was set beforehand, as do its trends. It had no case like this one, so this counts as unchecked.", "Vertical affinities and the other thresholds have no check of their own."], "check_of_the_search": "120 of these molecules, of up to 25 atoms, were drawn at random and calculated again from other starts, with twice the search. Of 63 main-group ones, 59 kept their ionisation energies and adiabatic affinity within 0.05 eV (about 0.5% of an ionisation energy), and in 1 a value changed by over 0.2 eV or only one search found the ion. Of 57 with a transition metal, 54 kept their ionisation energies and adiabatic affinity within 0.05 eV (about 0.5% of an ionisation energy), and in none a value changed by over 0.2 eV or only one search found the ion.", "check_in_a_second_code": "Psi4 1.11 repeated ωB97M-V's single points for 56 small molecules drawn at random, from its own first guess and with no search for the electronic state. Of 99 adiabatic ionisation energies and affinities, 88 agree within 0.02 eV (about 0.2% of an ionisation energy, or 1% of an affinity), and 9 differ by over 0.1 eV. In 8 of those Psi4's total energies are the higher, as they would be if it stopped in a higher state. The median difference is 0.3 meV. ", "doubts": ["Some of these results are doubtful; see the notes after them."], "ionisation": {"vertical_ionisation_energy": {"eV": {"ωB97M-V": 8.73, "PBE0-D3(BJ)": 8.56, "r²SCAN-D4": 8.16, "B2GP-PLYP-D3(BJ)": 7.61, "CCSD(T)": 8.21}, "agreement": "They agree on its sign, and span 1.12 eV (13% of ωB97M-V's).", "of_which_eV": {"spin–orbit": 0.0}}, "adiabatic_ionisation_energy": {"eV": {"ωB97M-V": 8.41, "PBE0-D3(BJ)": 8.26, "r²SCAN-D4": 7.92, "B2GP-PLYP-D3(BJ)": 7.37, "CCSD(T)": 7.89}, "agreement": "They agree on its sign, and span 1.04 eV (12% of ωB97M-V's).", "of_which_eV": {"zero-point": 0.01, "spin–orbit": 0.0}}, "the_ion's_relaxation_from_the_neutral's_structure_in_ωB97M-V_eV": -0.33, "the_orbital_that_is_emptied_in_ωB97M-V": {"percent_on": {"V 3d": 86, "S 3p": 7}, "rms_radius_Å": 1.2, "without_that_electron_it_is_a": "singlet"}}, "attachment": {"vertical_electron_affinity": {"eV": {"ωB97M-V": 2.69, "PBE0-D3(BJ)": 2.43, "r²SCAN-D4": 2.08, "B2GP-PLYP-D3(BJ)": 1.98, "CCSD(T)": 2.25}, "agreement": "They agree on its sign, and span 0.71 eV (26% of ωB97M-V's).", "of_which_eV": {"spin–orbit": 0.0}}, "adiabatic_electron_affinity": {"eV": {"ωB97M-V": 3.22, "PBE0-D3(BJ)": 2.93, "r²SCAN-D4": 2.57, "B2GP-PLYP-D3(BJ)": 2.47, "CCSD(T)": 2.72}, "agreement": "They agree on its sign, and span 0.75 eV (23% of ωB97M-V's).", "of_which_eV": {"zero-point": 0.04, "spin–orbit": 0.0}}, "anion's_vertical_detachment_energy": {"eV": {"ωB97M-V": 3.64, "PBE0-D3(BJ)": 3.32, "r²SCAN-D4": 2.91, "B2GP-PLYP-D3(BJ)": 2.94, "CCSD(T)": 3.12}, "agreement": "They agree on its sign, and span 0.73 eV (20% of ωB97M-V's).", "of_which_eV": {"spin–orbit": 0.0}}, "the_ion's_relaxation_from_the_neutral's_structure_in_ωB97M-V_eV": -0.49, "the_extra_electron's_orbital_in_the_relaxed_anion_in_ωB97M-V": {"percent_on": {"V 3d": 74, "S 3p": 22}, "rms_radius_Å": 1.5, "without_that_electron_it_is_a": "doublet"}}, "breaking": {"a_threshold_is": "The least energy that an electron has to bring, for two parts at rest in their lowest forms. An ion can appear later than that, since no barrier or rate of breaking is calculated, and attachment happens only at the molecule's resonances, which aren't calculated either. A negative threshold means that the step gives out energy. To break a bond into neutrals or an ion pair, an electron usually has to excite the molecule first, which can take several eV more than the energy given. Only the breaks that are listed were calculated, and another, such as one within a ligand or the loss of H2 or HX, may need less.", "breaks": [{"parts": [{"species": "V(SH)3", "name": "tris(sulfanyl)vanadium", "spins": {"V(SH)3": "triplet", "V(SH)3⁺": "doublet", "V(SH)3⁻": "quartet"}, "in_ωB97M-V_eV": {"adiabatic ionisation energy": 8.43, "adiabatic electron affinity": 2.6}}, {"species": "SH", "name": "sulfanyl radical", "spins": {"SH": "doublet", "SH⁺": "triplet", "SH⁻": "singlet"}, "in_ωB97M-V_eV": {"adiabatic ionisation energy": 10.39, "adiabatic electron affinity": 2.27}}], "thresholds": [{"bond dissociation energy at 0 K": "V(SH)4 → V(SH)3 + SH", "eV": {"ωB97M-V": 2.36, "PBE0-D3(BJ)": 2.56, "r²SCAN-D4": 2.88, "B2GP-PLYP-D3(BJ)": 3.07, "CCSD(T)": 2.85}, "agreement": "They agree on its sign, and span 0.71 eV (30% of ωB97M-V's).", "of_which_eV": {"zero-point": -0.12, "spin–orbit": -0.02}}, {"dissociative ionisation": "e⁻ + V(SH)4 → V(SH)3⁺ + SH + 2 e⁻", "eV": {"ωB97M-V": 10.8, "PBE0-D3(BJ)": 10.83, "r²SCAN-D4": 10.82, "B2GP-PLYP-D3(BJ)": 11.14, "CCSD(T)": 10.86}, "agreement": "They agree on its sign, and span 0.34 eV (3% of ωB97M-V's).", "of_which_eV": {"zero-point": -0.1, "spin–orbit": -0.03}, "dissociation_energy_of_V(SH)4⁺_into_these_in_ωB97M-V_eV": 2.38}, {"dissociative ionisation": "e⁻ + V(SH)4 → V(SH)3 + SH⁺ + 2 e⁻", "eV": {"ωB97M-V": 12.75, "PBE0-D3(BJ)": 12.92, "r²SCAN-D4": 13.25, "B2GP-PLYP-D3(BJ)": 13.36, "CCSD(T)": 13.2}, "agreement": "They agree on its sign, and span 0.61 eV (5% of ωB97M-V's).", "of_which_eV": {"zero-point": -0.13, "spin–orbit": 0.0}, "dissociation_energy_of_V(SH)4⁺_into_these_in_ωB97M-V_eV": 4.34}, {"dissociative attachment": "e⁻ + V(SH)4 → V(SH)3⁻ + SH", "eV": {"ωB97M-V": -0.24, "PBE0-D3(BJ)": 0.17, "r²SCAN-D4": 0.74, "B2GP-PLYP-D3(BJ)": 0.71, "CCSD(T)": 0.48}, "agreement": "They disagree on its sign, and span 0.98 eV (408% of ωB97M-V's).", "of_which_eV": {"zero-point": -0.15, "spin–orbit": -0.02}, "dissociation_energy_of_V(SH)4⁻_into_these_in_ωB97M-V_eV": 2.99}, {"dissociative attachment": "e⁻ + V(SH)4 → V(SH)3 + SH⁻", "eV": {"ωB97M-V": 0.1, "PBE0-D3(BJ)": 0.37, "r²SCAN-D4": 0.67, "B2GP-PLYP-D3(BJ)": 0.89, "CCSD(T)": 0.6}, "agreement": "They agree on its sign, and span 0.79 eV (790% of ωB97M-V's).", "of_which_eV": {"zero-point": -0.12, "spin–orbit": 0.0}, "dissociation_energy_of_V(SH)4⁻_into_these_in_ωB97M-V_eV": 3.32}, {"ion pair": "e⁻ + V(SH)4 → V(SH)3⁺ + SH⁻ + e⁻", "eV": {"ωB97M-V": 8.53, "PBE0-D3(BJ)": 8.63, "r²SCAN-D4": 8.62, "B2GP-PLYP-D3(BJ)": 8.97, "CCSD(T)": 8.62}, "agreement": "They agree on its sign, and span 0.44 eV (5% of ωB97M-V's).", "of_which_eV": {"zero-point": -0.1, "spin–orbit": 0.0}}]}], "notes": ["In ωB97M-V the lowest dissociative ionisation here is e⁻ + V(SH)4 → V(SH)3⁺ + SH + 2 e⁻, at 10.80 eV. It's the lowest in the other methods too.", "In ωB97M-V the lowest dissociative attachment here is e⁻ + V(SH)4 → V(SH)3⁻ + SH, at -0.24 eV. Another is lower in r²SCAN-D4."]}, "structures": [{"species": "V(SH)4", "spin": "doublet", "⟨S²⟩_in_ωB97M-V": 0.78, "in_ωB97X-D3(BJ)": {"parts": [{"part": "V", "count": 1, "Hirshfeld_charge_e": 0.22, "Hirshfeld_spin": 1.04}, {"part": "SH", "count": 4, "distances_Å": {"V–S": 2.199}, "Hirshfeld_charge_e": -0.05, "Hirshfeld_spin": -0.01}], "angles_degrees": {"S–V–S": [108, 112]}, "zero_point_energy_eV": 1.031, "atoms_Å": "V 0.000 0.000 0.000; S -1.786 0.934 0.881; H -2.592 0.629 -0.151; S 1.738 0.564 1.224; H 1.440 1.874 1.244; S -0.132 -2.195 -0.029; H -0.007 -2.333 1.302; S 0.181 0.699 -2.077; H 1.152 -0.171 -2.404"}}, {"species": "V(SH)4⁺", "spin": "singlet", "spins_relaxed": ["singlet", "triplet"], "starts_relaxed": {"by the learned potential": 68, "by DFT": 6}, "in_ωB97X-D3(BJ)": {"parts": [{"part": "V", "count": 1, "Hirshfeld_charge_e": 0.29}, {"part": "SH", "count": 1, "distances_Å": {"V–S": 2.123}, "Hirshfeld_charge_e": 0.21}, {"part": "SH", "count": 2, "distances_Å": {"V–S": 2.139}, "Hirshfeld_charge_e": 0.18}, {"part": "SH", "count": 1, "distances_Å": {"V–S": 2.152}, "Hirshfeld_charge_e": 0.14}], "angles_degrees": {"S–V–S": [104, 106, 107, 109, 112, 118]}, "zero_point_energy_eV": 1.043, "atoms_Å": "V 0.000 0.000 0.000; S -0.615 -0.401 1.992; H -0.947 0.907 2.103; S -1.765 0.435 -1.127; H -1.025 0.800 -2.197; S 1.564 1.478 0.052; H 1.512 1.643 -1.286; S 0.690 -1.895 -0.713; H 1.929 -1.739 -0.203"}}, {"species": "V(SH)4⁻", "spin": "triplet", "⟨S²⟩_in_ωB97M-V": 2.02, "spins_relaxed": ["singlet", "triplet"], "electronic_energies_of_other_low_spins_over_this_one_eV": {"singlet": {"ωB97M-V": 0.52, "PBE0-D3(BJ)": 0.54, "r²SCAN-D4": 0.63, "B2GP-PLYP-D3(BJ)": 0.57, "note": "This is a mixture of spins (⟨S²⟩ is 0.96 in ωB97M-V), so the pure singlet's gap may differ much. It's probably about twice as large."}}, "starts_relaxed": {"by the learned potential": 38, "by DFT": 4}, "in_ωB97X-D3(BJ)": {"parts": [{"part": "V", "count": 1, "Hirshfeld_charge_e": 0.15, "Hirshfeld_spin": 1.86}, {"part": "SH", "count": 4, "distances_Å": {"V–S": 2.313}, "Hirshfeld_charge_e": -0.29, "Hirshfeld_spin": 0.03}], "angles_degrees": {"S–V–S": [101, 114]}, "zero_point_energy_eV": 0.987, "atoms_Å": "V 0.000 0.000 0.000; S -2.063 0.694 0.783; H -2.725 0.284 -0.309; S 1.417 1.434 1.134; H 2.460 0.592 1.094; S 0.448 -2.237 0.382; H -0.229 -2.278 1.540; S 0.199 0.108 -2.302; H 0.491 1.417 -2.313"}}], "notes_on_the_results": {"doubts": ["ωB97M-V is 0.72 eV from CCSD(T) for e⁻ + V(SH)4 → V(SH)3⁻ + SH (and over 0.35 eV for the vertical electron affinity, the adiabatic electron affinity, the adiabatic ionisation energy, the anion's vertical detachment energy, the vertical ionisation energy and 3 more thresholds), so the main value is unsure.", "CCSD(T) is unsure, since its triples move it by 1.33 eV for e⁻ + V(SH)4 → V(SH)3⁻ + SH (and over 0.6 eV for the vertical ionisation energy, the adiabatic ionisation energy, the vertical electron affinity, the adiabatic electron affinity, the anion's vertical detachment energy and 3 more thresholds).", "In the reference determinant of CCSD(T), V(SH)3⁺ is a mixture of spins (⟨S²⟩ is 0.91, against 0.75 for a pure doublet), which makes CCSD(T) and B2GP-PLYP-D3(BJ) less sure.", "In the reference determinant of B2GP-PLYP-D3(BJ), V(SH)4 at the anion's structure is a mixture of spins (⟨S²⟩ is 0.93, against 0.75 for a pure doublet), which makes B2GP-PLYP-D3(BJ) less sure."]}, "run_times": ["ωB97X-D3(BJ) relaxations of a neutral species, with its vibrations, and its single points in four functionals and with spin–orbit coupling, and its ions at that structure, its Hartree–Fock orbitals and its dipole in small fields, in PySCF (9 atoms): 1,039 s on 8 vCPUs (AMD EPYC).", "CCSD(T) in a quadruple-zeta basis, in PySCF, 12 runs (7 to 9 atoms): 550 to 4,019 s each on 16 vCPUs (AMD EPYC, Intel Xeon).", "search over the ions' shapes, conformers and spins, with the learned potential OrbMol-v2, 2 runs (7 to 9 atoms): 46 to 57 s each on 4 vCPUs (AMD EPYC).", "ωB97X-D3(BJ) relaxations of a cation, with its vibrations, and its single points in four functionals and with spin–orbit coupling, in PySCF (9 atoms): 816 s on 8 vCPUs (AMD EPYC).", "ωB97X-D3(BJ) relaxations of an anion, with its vibrations, and its single points in four functionals and with spin–orbit coupling, in PySCF (9 atoms): 1,001 s on 8 vCPUs (AMD EPYC).", "ωB97X-D3(BJ) relaxations of a neutral species, with its vibrations, and its single points in four functionals and with spin–orbit coupling, and its ions at that structure, its Hartree–Fock orbitals and its dipole in small fields, in PySCF, 2 runs (2 to 7 atoms): 40 to 1,922 s each on 4 vCPUs (AMD EPYC).", "ωB97X-D3(BJ) relaxations of a cation, with its vibrations, and its single points in four functionals and with spin–orbit coupling, in PySCF, 2 runs (2 to 7 atoms): 25 to 1,180 s each on 4 vCPUs (AMD EPYC).", "ωB97X-D3(BJ) relaxations of an anion, with its vibrations, and its single points in four functionals and with spin–orbit coupling, in PySCF, 2 runs (2 to 7 atoms): 28 to 1,265 s each on 4 vCPUs (AMD EPYC).", "CCSD(T) in a quadruple-zeta basis, in PySCF, 3 runs (2 atoms): 8 to 18 s each on 4 vCPUs (AMD EPYC)."]}